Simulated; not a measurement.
{"formula": "Ra3SrTe4", "space_group": "Cmmm", "property": "spin–orbit splittings at the band edges", "method": {"name": "r²SCAN with spin–orbit coupling", "program": "dft", "known_error": "In our tests on 11 semiconductors with no atom heavier than tellurium, r²SCAN's split-off energies were typically 5% under the measured ones (in Carrier and Wei, arXiv:cond-mat/0403409), while its gaps are usually too narrow, and its spin splittings have had only one test against measurement (Sakano et al., arXiv:1205.3005)."}, "notes": ["The bands, and so the gap, were made self-consistent with spin–orbit coupling, with no atom moved.", "The crystal has an inversion, which with time reversal keeps every level twofold, so no band's spins are split.", "Coordinates of k are in the reciprocal axes of the conventional cell.", "The remaining notes are on the crystal's structure and ground state.", "Nearly all the compounds of Ra from which the hull is built are copies of like elements' compounds, so a missing competing phase is likelier than usual.", "The gap in r²SCAN+rVV10 is typically 20 to 30% too narrow, by our tests.", "With spin–orbit coupling a gap in r²SCAN+rVV10 is usually too narrow, so it needn't be nearer the real one than the gap without."], "structure": {"cell": {"a": 10.027, "b": 14.169, "c": 5.008}, "sites": [["Ra", "2a", 0, 0, 0], ["Ra", "4f", 0.25, 0.25, 0.5], ["Sr", "2b", 0.5, 0, 0], ["Te", "4h", 0.2631, 0, 0.5], ["Te", "4i", 0, 0.257, 0]], "relaxed_in": "r²SCAN+rVV10", "starting_structure": "a guess, made by putting other elements into another crystal's structure, with its cell estimated from like compounds, by learned potentials and a fit to DFT's volumes"}, "values": {"r²SCAN_gap_without_the_coupling_eV": 2.15, "r²SCAN_gap_with_the_coupling_eV": 1.86, "valence_top_at": "Γ", "conduction_bottom_at": "zone-boundary point k = (0, 1, 0.5)", "valence_spin_splitting_meV": 0, "valence_spin_splitting_coefficient_α_eV_Å": 0, "conduction_spin_splitting_meV": 0, "conduction_spin_splitting_coefficient_α_eV_Å": 0}, "ground_state": {"method": "r²SCAN+rVV10", "program": "dft", "energy_above_hull_meV_per_atom": 22, "magnetic_order": "none"}, "notes_on_the_results": {"notes": ["Without the coupling, the valence edge at Γ has three levels within 4.2 meV. With it, the second pair of levels there lies 15 meV lower than the first, and the third 353 meV lower. The closest fit to one threefold level has a split-off energy of 345 meV. That doesn't count as a value, since without the coupling another level lies 346 meV lower, and the coupling here may be strong enough to mingle the two.", "Without the coupling, the conduction edge isn't a threefold level that lies clear of the other bands, so it gets no split-off energy."]}, "run_times": {"this_property": ["r²SCAN single point, 2 runs (8 atoms): 32 s (120 k-points) and 37 s (32 k-points) on 4 vCPUs (Intel Xeon).", "r²SCAN single point with band energies, 2 runs (8 atoms, 32 k-points): 16 s (bands at 8 k-points) and 30 s (bands at 33 k-points) on 4 vCPUs (Intel Xeon).", "r²SCAN+SOC single point with band energies (8 atoms, 32 k-points, with a search for the band edges over many further k-points): 3.0 min on 16 vCPUs (AMD EPYC).", "Together these used 56 vCPU-minutes."]}}